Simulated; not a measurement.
{"formula": "LiCa3SbO6", "space_group": "R-3c", "property": "elastic stiffness", "method": {"name": "r²SCAN, from the stresses under strains of about 1% with the atoms relaxed, at 0 K", "program": "dft", "known_error": "In our tests of r²SCAN on semiconductors and insulators without moments, the bulk modulus was typically 6% from the measured one (167 crystals), and the shear modulus 4%, mostly too high (57)."}, "notes": ["The constants are the independent ones, in Voigt's notation, with x along a and y in the plane of a and b.", "The first three moduli are a polycrystal's, as Hill's means of Reuss's and Voigt's bounds, and they give the sound speeds and the Debye temperature. The hydrostatic bulk modulus is a single crystal's, in the limit of zero pressure. The minimum conductivity is Cahill's estimate of what vibrations alone would carry in the same solid fully disordered, at high temperature, and isn't the crystal's.", "An elastically stable crystal can still have unstable vibrations.", "The values leave out spin–orbit coupling.", "The remaining notes are on the crystal's structure and ground state.", "The gap in r²SCAN is typically 20 to 30% too narrow, by our tests."], "structure": {"cell": {"a": 9.387, "c": 10.824}, "sites": [["Li", "6a", 0, 0, 0.25], ["Ca", "18e", 0.3458, 0, 0.25], ["Sb", "6b", 0, 0, 0], ["O", "36f", 0.0332, 0.1864, 0.3945]], "relaxed_in": "r²SCAN", "starting_structure": "a calculated one from the Materials Cloud three-dimensional crystals database, as copied in the data set Massive Atomic Diversity"}, "values": {"bulk_modulus_GPa": 99.4, "shear_modulus_GPa": 56.4, "young_modulus_GPa": 142, "poisson_ratio": 0.26, "elastically_stable": true, "elastic_constants_GPa": {"C11": 167, "C12": 83.0, "C13": 44.2, "C33": 218, "C44": 61.7, "C14": 2.7}, "density_g_per_cm3": 4.16, "hydrostatic_bulk_modulus_GPa": 99.4, "bulk_modulus_bounds_GPa": [99.4, 99.4], "shear_modulus_bounds_GPa": [54.3, 58.5], "universal_anisotropy_index": 0.38, "bulk_over_shear_modulus": 1.76, "young_moduli_along_x_y_z_GPa": [123, 123, 203], "linear_compressibilities_along_x_y_z_per_TPa": [3.44, 3.44, 3.19], "longitudinal_sound_speed_km_per_s": 6.48, "transverse_sound_speed_km_per_s": 3.68, "mean_sound_speed_km_per_s": 4.09, "debye_temperature_K": 525, "minimum_lattice_thermal_conductivity_W_per_m_K": 1.4}, "ground_state": {"method": "r²SCAN", "program": "dft", "energy_above_hull_meV_per_atom": 0, "magnetic_order": "none"}, "run_times": {"this_property": ["r²SCAN relaxation in a fixed cell for the elastic constants, 5 runs (22 atoms, 80 k-points): from 8 s (1 step) to 21 s (5 steps) on 16 vCPUs, summing to 82 s."]}}